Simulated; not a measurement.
{"formula": "Ba2Mn3Sb2O2", "space_group": "I4/mmm", "property": "dilute substitutional solute", "of": {"solute": "Mo"}, "method": {"name": "r²SCAN supercell, relaxed in a fixed cell and corrected for its strain", "program": "dft", "known_error": "In pure non-magnetic metals, plain r²SCAN missed 22 measured heats of solution by 0.13 eV on average and up to 0.5, 32 changes of volume by 0.6 Å³ and up to 3.8, with transition metals' the worst, and 18 bindings with a vacancy by 0.07 eV and up to 0.2, and all three heats at saturation were 0.3 to 0.7 eV too high; no compound was checked; no magnet was checked in this functional."}, "notes": ["An element's sites are numbered in the order in which the structure lists them.", "The values leave out spin–orbit coupling.", "The remaining notes are on the crystal's structure and ground state.", "r²SCAN can give a metal moments that are too large, or that the real one lacks, and can choose the wrong order.", "r²SCAN's large moments on Mn made several metals' volumes over 5% too large in our tests."], "caution": "Some of these results are doubtful; see the notes after them.", "structure": {"cell": {"a": 4.337, "c": 20.983}, "sites": [["Ba", "4e", 0, 0, 0.4176], ["Mn", "2a", 0, 0, 0], ["Mn", "4d", 0, 0.5, 0.25], ["Sb", "4e", 0, 0, 0.1706], ["O", "4c", 0, 0.5, 0]], "relaxed_in": "r²SCAN", "starting_structure": "a calculated one from the Materials Project"}, "values": {"replaces": "Mn", "site": ["Mn", "4d", 0, 0.5, 0.25], "heat_of_solution_from_its_element_eV": 1.27, "chemical_potential_of_the_replaced_atom_for_that_heat_from_its_element_eV": -0.07, "heat_of_solution_at_saturation_eV": 1.27, "change_of_volume_Å3_per_solute_atom": -6.7, "solute_moment_μB": 2.1}, "ground_state": {"method": "r²SCAN", "program": "dft", "energy_above_hull_meV_per_atom": 9, "magnetic_order": "antiferromagnetic"}, "notes_on_the_results": {"notes": ["One atom of Mo took the place of one of Mn or Ba or Sb or O in an antiferromagnetic supercell of 90 atoms that repeats every 9.7 Å, and the atoms were relaxed in the fixed cell. Each of six unlike sites was calculated.", "Its heat of solution on Mn2 is 1.27 eV, counted from bcc Mo (space group Im-3m). That is for the growth of the host that favours the solute most, with a chemical potential, counted from the element at 0 K, of −0.07 eV for Mn, in equilibrium with solid Ba₂Mn₂Sb₂O from the Materials Project, solid MnO from our own calculations, solid Ba₂Mn₂O₅ from our own calculations and solid BaMn₂Sb₂ from the Materials Project. The heat would be 1.41 eV on Mn1, 3.64 eV on Ba, 4.24 eV on Sb, 5.93 eV on O and 6.01 eV on O, in the growth that favours each. So those differences needn't be site preferences. The Mo prefers the site of Mn2 to that of Ba by 2.37 eV where the host is grown poorest in Mn or Ba, and the site of Mn2 to that of Ba by 2.41 eV where it is poorest in Sb or O. None of the compounds of Mo that were calculated would form first in that growth, so the heat at saturation is the same. The higher the heat at saturation, the less dissolves.", "With the Mo on Mn2, relaxing moves the nearest atoms: 4 Sb by 0.04 Å outwards; 4 Mn by 0.11 Å inwards. The Mo stays on the site, and as nearest neighbours has 4 Sb at 2.78 Å and 4 Mn at 2.96 Å. By the cell's stress and the host's bulk modulus, each atom of Mo would shrink the crystal by 6.7 Å³, or 30% of a mean atom's volume. The Mo has a moment of 2.11 μB. A real solute's may fluctuate or be screened, which this calculation can't show, and its size and heat depend on it.", "On Mn1 the Mo would change the volume by +3.3 Å³, has a moment of 1.86 μB, and has 4 O at 2.15 Å. On Ba it would change the volume by +1.9 Å³, ends 1.23 Å off the site, has a moment of 1.67 μB, and has 2 O at 2.05 Å. On Sb it would change the volume by −17.6 Å³, has a moment of 0.17 μB, and has 4 Mn at 2.47 to 2.60 Å. On O it would change the volume by +30.0 Å³, has a moment of 1.65 μB, and has 2 O at 2.22 to 2.28 Å and 2 Mn at 2.42 to 2.46 Å.", "No site between the atoms was calculated. Each cell was relaxed again after the Mo had been pushed 0.3 Å off its place, so that no symmetry could hold it. That lowered the cell's energy by 0.97 eV for the lone Mo on O and 0.95 eV for the lone Mo on O, and the results above are for those forms. A lower form may still have been missed. Zero-point motion and the entropy of vibrations are left out.", "Only the neutral solute was calculated. The host's bands only touch or overlap slightly, so the real crystal may have a gap, and a charged solute may then cost less.", "The remaining notes are on the crystal's structure and ground state.", "In its magnetic order, a distortion shifts atoms by up to 0.01 Å, which is averaged out in the structure that is given.", "The ground state's bands, in r²SCAN, touch or overlap only slightly, and that functional can close a real gap."]}, "run_times": {"this_property": ["Choice of a supercell: 2 s on 16 vCPUs (AMD EPYC).", "r²SCAN single point, 22 runs (spin-polarised): from 64 s (18 atoms, 450 k-points) to 20 min (90 atoms, 90 k-points) on 16 vCPUs, summing to 79 min.", "r²SCAN single point, 5 runs (90 atoms, 90 k-points, spin-polarised): 7.9 to 16 min each on 32 vCPUs, summing to 58 min.", "r²SCAN relaxation in a fixed cell, 20 runs (90 atoms, 9 k-points, spin-polarised): from 2.0 min (5 steps) to 15 min (20 steps) on 16 vCPUs, summing to 97 min.", "Together these used 78 vCPU-hours.", "Its runs, timed or not, include those on the perfect crystal, but not any shared ones behind its elements' energies and its competing phases."]}}